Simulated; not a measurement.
{"reaction": "Mo(iPr)Cl5 → MoCl5 + iPr", "what": "Loss of iPr from pentachloro(isopropyl)molybdenum as a radical, in the gas", "ligands": {"iPr": "isopropyl"}, "about": "Each species is calculated as one uncharged molecule in vacuum, in its lowest form found, whatever its form in a real solid, liquid or vapour. Molecules are chosen to fill series, and some have never been made.", "series": ["Loss of X from MoCl5X as a radical, in the gas"], "method": {"program": "The DFT code, in Gaussian basis sets, with all electrons and scalar relativity (X2C).", "structures": "Shapes, conformers and spins were searched with the learned potential OrbMol-v2. The lowest few of each spin were then relaxed in PBE0-D3(BJ), which also gave the harmonic vibrations. That used x2c-TZVPPall on C and H, and the energies' basis on other atoms.", "energies": "Single points on those structures, each with a search for lower electronic states, in x2c-TZVPPall (quadruple zeta from K on) with added diffuse functions, and with no counterpoise correction. Open shells are unrestricted, and so is a singlet where that lowers it. Each species has the spin that is lowest in ωB97M-V, which is the main method. ωB97M(2) is a double hybrid. Its second-order term can fail badly for a partly filled d shell, above all in the first row.", "CCSD(T)": "On restricted Hartree–Fock orbitals, in x2c-TZVPPall, plus MP2's change on going to x2c-QZVPPall with added diffuse functions. Hf to Hg instead have cc-pwCVTZ-PP and cc-pwCVQZ-PP, with core potentials. The valence is correlated, with any shells just under it, and the rest is frozen. It isn't extrapolated to a complete basis.", "thermal_terms": "An ideal gas at 1 bar, of rigid rotors with PBE0-D3(BJ)'s unscaled harmonic vibrations. The entropy of modes under about 100 cm⁻¹ is damped by Grimme's formula. Only one conformer counts, so entropies and free energies of floppy molecules are rough. All the methods share these terms, and the spin–orbit shift.", "charges_and_bond_orders": "Intrinsic charges and spin populations come from the DFT code's own form of intrinsic atomic orbitals, and bond orders are Wiberg–Mayer indices in similar orbitals.", "spin_orbit_coupling": "Its shift is that of self-consistent two-component PBE0, in a triple-zeta basis with spin–orbit core potentials on heavy atoms. A light degenerate radical has its first-order lowering instead, and a free F, Cl or Br atom has its hydride's shift plus that lowering (an atom's from the DFT code's built-in PBE atom)."}, "check_against_measurements": "On 30 measured transition metals' bond enthalpies (nearly all to F, Cl or methyl, and none of them to Zr or Hf), ωB97M-V is off by a mean of 18 kJ/mol (4.8%), and passes the marks that were set beforehand. Its changes between like molecules are 23% off, and 47 of the 49 clear ones have the right sign. The other methods' mean errors are PBE0-D3(BJ) 3.7%, r²SCAN-D4 6.2%, ωB97M(2) 5.3%, CCSD(T) 3.8% on 25. CCSD(T)'s leaves out 1 case with a free Cu atom or opposed spins, withheld by a rule made after this check showed that such values can be far off.", "check_of_the_search": "Of 139 random reactions that were searched again, with 2.5 times the effort and other random starts, 0 of 263 species and 2 of 32 saddles came out over 4 kJ/mol lower. The largest fall in a barrier was 41 kJ/mol (13%). The reaction enthalpies moved by a mean of 0.1 kJ/mol (0.04%). That leaves out 1 whose repeat hadn't ended.", "doubts": ["Some of these results are doubtful; see the notes after them."], "products_less_reactants": {"enthalpy_at_298_K_kJ_per_mol": {"ωB97M-V": 49.5, "PBE0-D3(BJ)": 45.4, "r²SCAN-D4": 47.9, "ωB97M(2)": 81.2, "CCSD(T)": 82.0}, "agreement": "The 5 values agree on its sign. They span 37 kJ/mol, or 74% of ωB97M-V's.", "its_parts_kJ_per_mol": {"ωB97M-V electronic energy": 60.8, "spin–orbit shift": -1.6, "PBE0-D3(BJ) zero-point energy": -14.8, "heating to 298 K": 5.1}, "PBE0-D3(BJ)_entropy_at_298_K_J_per_mol_K": 204, "ωB97M-V_Gibbs_energy_at_1_bar_kJ_per_mol": {"298 K": -11, "500 K": -52, "700 K": -91}, "D3(BJ)_dispersion's_part_of_PBE0's_value_kJ_per_mol": 25.5}, "the_broken_bond_in_PBE0-D3(BJ)": {"ligand": "iPr", "distances_Å": {"Mo–C": 2.267}, "bond_order": 0.7, "relaxed_force_constant_N_per_m": 92, "ligand's_intrinsic_charge_e": 0.19, "ligand's_Bader_charge_e": 0.16, "electronic_energy_to_part_the_unrelaxed_fragments_kJ_per_mol": 172, "their_relaxation_afterwards_kJ_per_mol": {"the rest": -91, "the ligand": -24}}, "ceilings_on_the_rate": {"method": "A rough ceiling, as no path was searched: the equilibrium constant, times the rate at which the two products would rejoin if every collision of hard spheres 5 Å across did so, and at most kT/h. A barrier to rejoining, a change of spin or the need to line up makes the real rate lower, perhaps by powers of ten. It's the forward rate alone, in the high-pressure limit, so a small molecule at a reactor's pressure can be far slower, and a surface far faster. The rates aren't checked against measurements, and an error of 10 kJ/mol changes one 8-fold at 300 °C. The methods share their entropies, whose error can be tenfold too, and isn't in the spread.", "200 °C": {"log10_of_the_rate_per_s": {"ωB97M-V": 13.0, "PBE0-D3(BJ)": 13.0, "r²SCAN-D4": 13.0, "ωB97M(2)": 11.4, "CCSD(T)": 11.3}, "spread_across_methods_in_powers_of_ten": 1.7, "at the cap that kT/h sets": ["ωB97M-V", "PBE0-D3(BJ)", "r²SCAN-D4"]}, "300 °C": {"log10_of_the_rate_per_s": {"ωB97M-V": 13.1, "PBE0-D3(BJ)": 13.1, "r²SCAN-D4": 13.1, "ωB97M(2)": 12.9, "CCSD(T)": 12.8}, "spread_across_methods_in_powers_of_ten": 0.3, "at the cap that kT/h sets": ["ωB97M-V", "PBE0-D3(BJ)", "r²SCAN-D4"]}, "400 °C": "In every method it's at the cap that kT/h sets, 10^13.1 per s, so the energies don't limit it."}, "species": [{"species": "Mo(iPr)Cl5", "name": "pentachloro(isopropyl)molybdenum", "formula": "C3H7Cl5Mo", "spin": "singlet", "starts_relaxed": {"by the learned potential": 24, "by DFT, until clearly higher": 2}, "in_PBE0-D3(BJ)": {"bonds_to_the_centre": [{"ligand": "iPr", "count": 1, "distances_Å": {"Mo–C": 2.267}, "bond_order": 0.7, "relaxed_force_constant_N_per_m": 92, "ligand's_intrinsic_charge_e": 0.19}, {"ligand": "Cl", "count": 2, "distances_Å": {"Mo–Cl": 2.37}, "bond_order": 0.75, "relaxed_force_constant_N_per_m": 161, "ligand's_intrinsic_charge_e": -0.34}, {"ligand": "Cl", "count": 1, "distances_Å": {"Mo–Cl": 2.274}, "bond_order": 0.93, "relaxed_force_constant_N_per_m": 202, "ligand's_intrinsic_charge_e": -0.25}, {"ligand": "Cl", "count": 2, "distances_Å": {"Mo–Cl": 2.256}, "bond_order": 1.02, "relaxed_force_constant_N_per_m": 230, "ligand's_intrinsic_charge_e": -0.19}], "angles_degrees": {"C–Mo–Cl": [73, 82, 124, 151], "Cl–Mo–Cl": [79, 85, 88, 89, 92, 97, 98, 102, 159, 163]}, "centre's_charge_e": {"intrinsic": 1.18, "Bader": 2.07}, "dipole_moment_D": 4.95, "highest_filled_level_eV": -7.66, "orbital_gap_eV": 2.82, "zero_point_energy_kJ_per_mol": 263.5, "entropy_at_298_K_J_per_mol_K": 483, "strongest_harmonic_infrared_bands_[cm⁻¹,km/mol]": [[313, 62], [335, 27], [394, 111], [406, 159], [1094, 77]], "atoms_Å": "Mo 0.000 0.000 0.000; C -2.357 -1.247 -1.998; C -0.896 -1.213 -1.692; C -0.018 -0.341 -2.499; H -2.499 -1.892 -2.873; H -2.761 -0.264 -2.233; H -2.919 -1.685 -1.176; H -0.494 -2.198 -1.495; H -0.572 0.321 -3.162; H 0.789 -0.886 -2.990; H 0.598 0.408 -1.896; Cl -1.406 -1.634 0.986; Cl 1.696 -1.499 -0.226; Cl 1.600 1.710 -0.306; Cl 0.144 0.554 2.182; Cl -1.627 1.455 -0.581"}}, {"species": "MoCl5", "name": "molybdenum pentachloride", "formula": "Cl5Mo", "spin": "doublet", "⟨S²⟩_in_ωB97M-V": 0.757, "starts_relaxed": {"by the learned potential": 16, "by DFT, until clearly higher": 6}, "in_PBE0-D3(BJ)": {"bonds_to_the_centre": [{"ligand": "Cl", "count": 2, "distances_Å": {"Mo–Cl": 2.229}, "bond_order": 1.02, "relaxed_force_constant_N_per_m": 234, "ligand's_intrinsic_charge_e": -0.21}, {"ligand": "Cl", "count": 2, "distances_Å": {"Mo–Cl": 2.291}, "bond_order": 0.89, "relaxed_force_constant_N_per_m": 210, "ligand's_intrinsic_charge_e": -0.31}, {"ligand": "Cl", "count": 1, "distances_Å": {"Mo–Cl": 2.205}, "bond_order": 1.07, "relaxed_force_constant_N_per_m": 226, "ligand's_intrinsic_charge_e": -0.17}], "angles_degrees": {"Cl–Mo–Cl": [89, 93, 119, 121, 174]}, "centre's_charge_e": {"intrinsic": 1.2, "Bader": 2.09}, "centre's_intrinsic_spin_population": 0.89, "dipole_moment_D": 0.82, "highest_filled_level_eV": -7.73, "orbital_gap_eV": 2.44, "zero_point_energy_kJ_per_mol": 17.7, "entropy_at_298_K_J_per_mol_K": 401, "strongest_harmonic_infrared_bands_[cm⁻¹,km/mol]": [[151, 13], [180, 4], [396, 198], [429, 148], [452, 115]], "atoms_Å": "Mo 0.000 0.000 0.000; Cl -1.721 0.029 -1.417; Cl -1.262 -1.284 1.418; Cl 0.102 1.559 1.590; Cl 1.571 -1.539 -0.168; Cl 1.106 1.438 -1.401"}}, {"species": "iPr", "name": "isopropyl radical", "formula": "C3H7", "smiles": "C[CH]C", "spin": "doublet", "⟨S²⟩_in_ωB97M-V": 0.754}], "notes_on_the_results": {"doubts": ["ωB97M-V's reaction energy is 32 kJ/mol below CCSD(T)'s 93 (both electronic), so the main value is unsure."]}, "run_times": ["search over shapes, conformers and spins, with the learned potential OrbMol-v2, 3 runs (6 to 16 atoms): 12 to 87 s each on 4 vCPUs (AMD EPYC, Intel Xeon).", "PBE0-D3(BJ) relaxations and vibrations, in the DFT code (16 atoms): 434 s on 8 vCPUs (AMD EPYC).", "single points in four functionals, with PBE0's charges and bond orders, in the DFT code (16 atoms): 433 s on 8 vCPUs (AMD EPYC).", "PBE0-D3(BJ) relaxations and vibrations, in the DFT code, 2 runs (6 to 10 atoms): 15 to 1,957 s each on 4 vCPUs (AMD EPYC).", "single points in four functionals, with PBE0's charges and bond orders, in the DFT code, 2 runs (6 to 10 atoms): 28 to 144 s each on 4 vCPUs (AMD EPYC).", "PBE0 single points without and with spin–orbit coupling, in the DFT code (16 atoms): 45 s on 8 vCPUs (AMD EPYC).", "CCSD(T) in a triple-zeta basis, and MP2 in a quadruple-zeta one, in the DFT code (16 atoms): 648 s on 32 vCPUs (AMD EPYC).", "PBE0 single points without and with spin–orbit coupling, in the DFT code, 2 runs (6 to 10 atoms): 13 to 94 s each on 4 vCPUs (AMD EPYC).", "CCSD(T) in a triple-zeta basis, and MP2 in a quadruple-zeta one, in the DFT code (6 atoms): 484 s on 16 vCPUs (AMD EPYC).", "CCSD(T) in a triple-zeta basis, and MP2 in a quadruple-zeta one, in the DFT code (10 atoms): 24 s on 8 vCPUs (AMD EPYC).", "PBE0-D3(BJ) single points of the two unrelaxed fragments, in the DFT code (6 atoms): 14 s on 8 vCPUs (AMD EPYC)."]}